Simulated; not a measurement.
{"formula": "Ca2Cu3Al2", "space_group": "C2/m", "property": "electric field gradients and quadrupole couplings", "method": {"name": "r²SCAN", "program": "dft", "known_error": "In our tests on 74 crystals, 83 quadrupole couplings of various elements lay typically 10% from the measured ones, and within 25% four times in five, though small ones can be far off."}, "notes": ["The gradients are for atoms at rest. Vzz is the tensor's principal value of largest size. A coupling is the size of eQVzz/h, for the isotope's tabulated quadrupole moment Q (Stone, IAEA, INDC(NDS)-0833, 2021). A site's number counts its element's sites in the structure's order."], "caution": "Some of these results are doubtful; see the notes after them.", "values": {"sites": {"Ca": {"Vzz_1e21_V_per_m2": -2.8, "asymmetry": 0.83, "isotope": "43Ca", "quadrupole_coupling_size_MHz": 2.76, "highest_NQR_line_MHz": 0.548}, "Cu1": {"Vzz_1e21_V_per_m2": -3.65, "asymmetry": 0.94, "Vzz_axis": "towards a neighbouring Cu", "isotope": "63Cu", "quadrupole_coupling_size_MHz": 19.4, "highest_NQR_line_MHz": 11.1}, "Cu2": {"Vzz_1e21_V_per_m2": 4.36, "asymmetry": 0.36, "Vzz_axis": "at 72° to its shortest bond (to Al)", "isotope": "63Cu", "quadrupole_coupling_size_MHz": 23.2, "highest_NQR_line_MHz": 11.8}, "Al": {"Vzz_1e21_V_per_m2": 1.85, "asymmetry": 0.76, "isotope": "27Al", "quadrupole_coupling_size_MHz": 6.54, "highest_NQR_line_MHz": 1.8}}}, "structure": {"cell": {"a": 11.066, "b": 4.107, "c": 6.89, "beta": 118.8}, "sites": [["Ca", "4i", 0.3582, 0, 0.249], ["Cu", "2a", 0, 0, 0], ["Cu", "4i", 0.161, 0, 0.4242], ["Al", "4i", 0.3753, 0, 0.7929]], "relaxed_in": "r²SCAN", "starting_structure": "a calculated one from the Alexandria database"}, "ground_state": {"method": "r²SCAN", "program": "dft", "energy_above_hull_meV_per_atom": 74, "magnetic_order": "none"}, "notes_on_the_results": {"notes": ["By Löwdin's projections, Cu1's d orbitals hold 9.73 electrons, and dxy + dx²−y² − (dxz + dyz)/2 − dz² is +0.02, with z along the axis of Vzz; Cu2's d orbitals hold 9.74 electrons, and dxy + dx²−y² − (dxz + dyz)/2 − dz² is −0.05, with z along the axis of Vzz. These counts move charge from anions to cations, so they compare only between sites with like neighbours, and to about 0.03 electron. A positive imbalance makes Vzz more positive, but uneven p orbitals, which aren't counted, often outweigh it.", "At Ca and Al, a coarser mesh of k-points may change the gradient by up to a quarter, or by 0.04 × 10²¹ V/m² where it is small.", "Where the asymmetry is near 1, Vzz's sign and axis say little."]}, "run_times": {"this_property": ["r²SCAN single point with electric field gradients, 2 runs (7 atoms): 9 s (1,323 k-points) and 27 s (2,800 k-points) on 16 vCPUs.", "r²SCAN single point (7 atoms, 672 k-points): 8 s on 16 vCPUs (AMD EPYC).", "Together these used 12 vCPU-minutes."]}}